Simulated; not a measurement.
{"material": "A free film of anatase (I4₁/amd) TiO2 with (110) faces, 4 layers of cations thick, at its crystal's own lattice, bare", "series": ["A free film of anatase (I4₁/amd) TiO2 with (110) faces, at its crystal's own lattice, bare. What changes is the thickness."], "method": "Plane-wave PAW DFT in VASP 6.6.1, with static nuclei and a 600 eV cutoff, on a neutral periodic film of Ti4O8 with 14 Å of vacuum and a dipole correction. It was cut from the crystal's r²SCAN+rVV10 structure (indexed on a cell of 3.775, 3.775 and 9.530 Å at 90.0°, 90.0° and 90.0°), with a face of 5.338 × 5.462 Å at 60.7°. Energies are on a 3×3 k-mesh. Levels are on a 2×2 one with Γ, which can miss a band's edge, and so are HSE06's energies, as differences from r²SCAN+rVV10's. One-shot HSE06 is HSE06's energy and levels on r²SCAN+rVV10's orbitals, without self-consistency. There is no vibrational energy, substrate or electrode. The learned potential PET-MAD, with an electrostatic term of ours, relaxed 173 arrangements of a face on 1 cut between the layers of cations, with the inside held, and then 22 whole films. With its steps, r²SCAN+rVV10 relaxed 1 structure. No larger cell was searched, and no other phase unless the film fell into it. Every atom was free, with no symmetry. The other functionals' values are single points on that structure and on its crystal's. By our own marks, a film keeps its phase if at most a twentieth of its middle layers' bonds break, as few are new, and as vectors they lie within 0.35 Å of the crystal's on average. A bond that moves by over 1.2 Å counts as broken.", "known_errors": ["r²SCAN+rVV10's bare surface energies, as means over Wulff shapes, against 17 measured on oxides, nearly all by calorimetry on powders: 28% off on average (our mark is 25%), and 7 are too large in size; the changes between them are 79% off (mark 50%), and 37 of 49 go the right way. This missed our marks. The measurements disagree too: monoclinic ZrO2 has 3.45 J/m² by its heat of solution (Radha et al., 2009), and 1.93 by that of adsorbing water (Drazin and Castro, 2015).", "r²SCAN+rVV10's shifts of the outer atoms, against 18 from diffraction on TiO2, Al2O3, MgO and ZnO: 64% off on average (our mark is 40%), and 12 are too large in size; 16 of 18 have the right sign. This missed our marks.", "The crystals' ionisation energies in HSE06, one-shot or self-consistent, against 9 from photoemission on oxides and GaN: 7% off on average (our mark is 10%), and 3 are too large in size; the changes between them are 71% off (mark 50%), and 24 of 27 go the right way. This missed our marks.", "A search with twice the effort, from another seed, found a lower form, by over 0.02 J/m², in 0 of 40 bare films that keep their phase. The largest gain was 0.00 J/m², or 0% of their mean surface energy.", "The records give the forms so found, but a film with no such start may have missed as much.", "In PBEsol, Quantum ESPRESSO's energies for each area differ from VASP's by 1.1% on average, in 82 of our bare films.", "On average over the 83 of our bare TiO2 films that had both, one-shot HSE06 differs from self-consistent HSE06 by 1.2% in the energy for each area, -0.04 eV (-0.4%) in the ionisation energy and +0.40 eV (+10.1%) in the gap.", "All these functionals put the anatase, brookite and α-PbO₂-type crystals under rutile, but calorimetry has the first two 27 and 7 meV per cation over it (Ranade et al., 2002), so comparisons of TiO2's phases are biased against rutile."], "thickness_at_the_crystal's_density_nm": 0.53, "r²SCAN+rVV10_phase": "Of the 12 bonds that its middle has as cut, it has broken 0, and it has made 0 new. As vectors they lie 0.30 Å from the crystal's. The coordination there is 5.4. So it keeps its phase.", "energies": {"about": "The film's energy over that of its crystal, for the area of its two faces, so it's their mean.", "surface_energy_J_per_m2": {"r²SCAN+rVV10": 1.352, "r²SCAN": 1.173, "PBEsol": 1.043, "LDA": 1.263, "one-shot HSE06": 1.047, "HSE06": 1.058, "spread_as_percent_of_the_main_value": 23}, "the_compound's_usual_phase": "rutile (P4₂/mnm)", "the_film's_energy_over_that_phase's_crystal_meV_per_cation": {"r²SCAN+rVV10": 1068.9, "r²SCAN": 888.9, "PBEsol": 764.2, "LDA": 966.6, "one-shot HSE06": 740.6, "HSE06": 748.3}, "its_own_crystal's_part_of_that_meV_per_cation": {"r²SCAN+rVV10": -4.3, "r²SCAN": -42.5, "PBEsol": -63.4, "LDA": -35.8, "one-shot HSE06": -90.5, "HSE06": -91.7}}, "r²SCAN+rVV10_stress": {"about": "The film's stress beyond its crystal's, as the mean of its two faces. It's positive where a face would shrink, and x is along the cell's first axis.", "surface_stress_N_per_m": {"xx": -1.78, "yy": 0.37, "xy": -0.47}}, "levels_eV": {"the_top's_vacuum_over_the_bottom's": {"r²SCAN+rVV10": 0.0, "r²SCAN": 0.0, "PBEsol": 0.0, "LDA": 0.0, "HSE06": 0.0}, "about_the_edges": "Against the vacuum beside each face. The film's own edges are its last filled and first empty levels, wherever in the film they lie. The crystal's edges are those of the bulk, placed by the mean potential at the middle layers' cations, so they leave out surface states and confinement.", "the_film's_own_edges": {"r²SCAN+rVV10": {"top": {"ionisation_energy": 7.51, "electron_affinity": 4.23}, "bottom": {"ionisation_energy": 7.51, "electron_affinity": 4.23}, "gap": 3.28}, "one-shot HSE06": {"top": {"ionisation_energy": 8.22, "electron_affinity": 3.35}, "bottom": {"ionisation_energy": 8.22, "electron_affinity": 3.35}, "gap": 4.87}, "HSE06": {"top": {"ionisation_energy": 8.23, "electron_affinity": 3.76}, "bottom": {"ionisation_energy": 8.23, "electron_affinity": 3.76}, "gap": 4.47}}, "the_crystal's_edges": {"r²SCAN+rVV10": {"top": {"ionisation_energy": 7.11, "electron_affinity": 4.58}, "bottom": {"ionisation_energy": 7.11, "electron_affinity": 4.58}, "gap": 2.53}, "one-shot HSE06": {"top": {"ionisation_energy": 7.81, "electron_affinity": 3.75}, "bottom": {"ionisation_energy": 7.81, "electron_affinity": 3.74}, "gap": 4.06}, "HSE06": {"top": {"ionisation_energy": 7.81, "electron_affinity": 4.14}, "bottom": {"ionisation_energy": 7.81, "electron_affinity": 4.14}, "gap": 3.68}}}, "r²SCAN+rVV10_structure": {"about": "Coordinations are Hoppe's effective ones, with their weighted bond lengths. An anion's charge is Bader's, with its hydrogens'. A face's anions are those down to 1.2 Å under its outer layer of cations.", "space_group_within_0.05_A": "P-1", "its_cut_leaves_two_like_faces": true, "the_crystal": {"coordination": 6.0, "bond_A": 1.945, "bader_charge_e": 2.36, "anions": ["4 O on 3 cations at 1.95 Å, -1.18 e"]}, "layers_of_cations_from_the_top": {"coordination": [4.0, 5.4, 5.4, 4.0], "bond_A": [1.808, 1.943, 1.943, 1.808], "bader_charge_e": [2.2, 2.28, 2.28, 2.2]}, "spacings_between_them_A": [0.654, 1.94, 0.654], "their_changes_from_the_crystal's_percent": [-51.0, 45.4, -51.0], "each_face's_anions_and_any_foreign_ones_inside": {"top": ["2 O on 2 cations at 1.84 Å, -1.08 e", "2 O on 3 cations at 1.96 Å, -1.16 e"], "bottom": ["2 O on 2 cations at 1.84 Å, -1.08 e", "2 O on 3 cations at 1.96 Å, -1.16 e"]}, "cell_A": [[5.338, 0.0, 0.0], [2.669, 4.765, 0.0], [0.0, 0.0, 18.4]], "fractional_positions": {"O": "0.1623 0.1305 0.6185; 0.8317 0.8658 0.6171; 0.2265 0.5707 0.5308; 0.7838 0.4242 0.5283; 0.7201 0.0714 0.4703; 0.2774 0.9249 0.4697; 0.3341 0.3674 0.3819; 0.6648 0.6320 0.3815", "Ti": "0.0013 0.4975 0.5880; 0.0001 0.9977 0.5525; 0.5006 0.4989 0.4470; 0.4989 0.9994 0.4115"}}, "run_times": ["a crystal's r²SCAN+rVV10 relaxation in VASP, with steps from PET-MAD, 2 runs (6 atoms): 218 to 370 s each on 8 vCPUs (AMD EPYC, Intel Xeon).", "a search of the faces with the learned potential PET-MAD, 2 runs (12 atoms): 69 to 106 s each on 16 vCPUs (AMD EPYC).", "a film's r²SCAN+rVV10 relaxation in VASP, with steps from PET-MAD (12 atoms): 363 s on 8 vCPUs (AMD EPYC).", "a film's single points in VASP, in r²SCAN+rVV10, r²SCAN, PBEsol and the LDA, with Bader's charges by critic2 (12 atoms): 280 s on 8 vCPUs (AMD EPYC).", "a film's one-shot HSE06 single point in VASP, after one in r²SCAN+rVV10 (12 atoms): 152 s on 16 vCPUs (AMD EPYC).", "a film's HSE06 single point in VASP, after one in r²SCAN+rVV10 (12 atoms): 458 s on 16 vCPUs (AMD EPYC).", "a crystal's single points in VASP, in r²SCAN+rVV10, r²SCAN, PBEsol and the LDA, with Bader's charges by critic2, 3 runs (6 atoms): 147 to 302 s each on 8 vCPUs (AMD EPYC).", "a crystal's one-shot HSE06 single point in VASP, after one in r²SCAN+rVV10, 3 runs (6 atoms): 56 to 351 s each on 8 vCPUs (AMD EPYC).", "a crystal's HSE06 single point in VASP, after one in r²SCAN+rVV10 (6 atoms): 639 s on 8 vCPUs (AMD EPYC).", "a crystal's HSE06 single point in VASP, after one in r²SCAN+rVV10 (6 atoms): 1,172 s on 16 vCPUs (AMD EPYC).", "a crystal's HSE06 single point in VASP, after one in r²SCAN+rVV10 (6 atoms): 2,179 s on 32 vCPUs (AMD EPYC).", "a crystal's r²SCAN+rVV10 relaxation in VASP, with steps from PET-MAD, 2 runs (12 to 24 atoms): 394 to 976 s each on 16 vCPUs (AMD EPYC, Intel Xeon)."]}